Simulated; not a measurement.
{"formula": "Hf5Al3C", "space_group": "P6_3/mcm", "property": "Bader charges", "method": {"name": "r²SCAN, with Bader's analysis of the density", "program": "our DFT code", "known_error": "In our tests on over 100 crystals, our DFT code's and VASP's mean charges of an element differed by 0.01 e in the median, and by about 0.3 e at most, in perchlorates, where our DFT code's match a calculation with all the electrons."}, "notes": ["Sites are numbered by element in the order of the structure's list, and are given only where an element's atoms differ by 0.05 e or more.", "A Bader charge is not an oxidation state: in a salt it's usually smaller, and in an alloy it also counts how the atoms share the space.", "Our own script averages the atoms' charges, and gives any maximum of the density on a bond between two like atoms of a non-metal or metalloid to those atoms.", "Electrons between the atoms, as in an electride, count as an atom's unless the density has a maximum there.", "The values leave out spin–orbit coupling."], "values": {"mean_charges_e": {"Hf": 1.15, "Al": -1.23, "C": -2.1}, "charges_of_unlike_sites_e": {"Hf1": 0.69, "Hf2": 1.46}, "mean_basin_volumes_Å3": {"Hf": 16.3, "Al": 22.4, "C": 13.5}}, "structure": {"cell": {"a": 8.124, "c": 5.673}, "sites": [["Hf", "4d", "1/3", "2/3", 0], ["Hf", "6g", 0.2239, 0, 0.25], ["Al", "6g", 0.5964, 0, 0.25], ["C", "2b", 0, 0, 0]], "relaxed_in": "r²SCAN", "starting_structure": "a calculated one from the Materials Project"}, "ground_state": {"method": "r²SCAN", "program": "our DFT code", "energy_above_hull_meV_per_atom": 71, "magnetic_order": "none"}, "run_times": {"this_property": ["Our DFT code, r²SCAN single point with Bader charges (18 atoms, 324 k-points): 48 s on 4 vCPUs (Intel Xeon 6975P-C)."]}}